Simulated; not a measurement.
{"material": "amorphous Ga₀.₅Y₀.₅O₀.₉₁N₀.₃₉ on 4H-SiC", "family": "amorphous insulators on GaN and silicon carbide", "design": {"channel": "4H-SiC", "host": "Ga", "guest": "Y", "share": 0.5, "nitrogen": 0.3}, "what": "one cell of amorphous Ga₀.₅Y₀.₅O₀.₉₁N₀.₃₉", "formula": "Ga25Y25N20O45", "method": "Quenched from the melt with the learned potential PET-MAD, which also gave the vibrations, and relaxed with its cell in r²SCAN (our DFT code). The gap with vibrations is from one snapshot, so its difference from the gap at rest is noisy. A gap is at Γ. It passes over one filled level for every 20 anions, and up to as many empty ones that are spread over fewer than ten atoms. The optical permittivity is from r²SCAN in VASP.", "check_against_measurements": {"summary": "Barriers for holes were compared with 18 photoemission values from three groups, mostly of simple oxides on GaN. A change of insulator within one group's values was 0.63 eV off, against 1.03 eV for predicting no change, but among the metal oxides alone it was hardly better than predicting no change. Barriers for electrons failed the same check (1.6 eV off, no better than no change), and oxynitrides, the interface's own dipole and the other properties are unchecked.", "properties": {"barrier for holes": {"bar": "missed, with an error in a change of 0.63 eV, where 0.5 was allowed and predicting no change gives 1.03", "least_change_taken_as_resolved": "0.65 eV"}}, "failed": {"barrier for electrons": "an error in a change of 1.63 eV, against a bar of 0.50 and 1.60 for predicting no change"}}, "known_limit": "Against 12 measured cases on GaN and SiC, ten of this method's conduction edges were within about 0.8 eV, as often high as low. MgO's was about 3 eV too low, and that of an oxide of Al and Ti 1.5 eV too high. So a change in the barrier for electrons between insulators was no better than predicting none.", "caveats": ["By our own rule, a cell is partly crystallised if its cations' strongest Bragg peak is over half a perfect crystal's. Glassy ones have 0.15 to 0.4 of it, and some lie between.", "The hybrid's gaps of these glasses can miss those of real films by about 2 eV either way. Silica's is 9.9 eV against a measured 8.9 (Afanas'ev and Stesmans, 2000), and MgO's barriers on GaN are 2.3 eV for holes and 0.1 for electrons, against a measured 1.2 and 2.8 (Supardan and colleagues, 2019)."], "quench_ps": 14.7, "partly_crystallised": false, "density_g_cm3": 5.112, "optical_permittivity_zz": 4.281, "gap_ev": {"r2scan": 2.706, "hse06": 3.554, "dielectric_dependent_pbe0": 4.142, "dielectric_dependent_pbe0_with_vibrations": 3.894}, "cations": {"Ga": {"anions_around": 4.0, "median_bond_angstrom": 1.901}, "Y": {"anions_around": 6.2, "median_bond_angstrom": 2.318}}, "largest_force_left_ev_angstrom": 0.025, "structure_from_learned_potential": {"lattice_angstrom": [[11.752, 0.0, 0.0], [0.0, 11.752, 0.0], [0.0, 0.0, 11.752]], "sites_fractional": [["N", 0.1613, 0.7755, 0.8759], ["Ga", 0.6116, 0.9652, 0.5469], ["N", 0.5135, 0.3973, 0.9539], ["N", 0.1481, 0.1607, 0.7732], ["Ga", 0.1491, 0.3202, 0.7467], ["O", 0.0239, 0.9983, 0.6125], ["Y", 0.0553, 0.8194, 0.7243], ["Y", 0.1391, 0.3118, 0.0611], ["Y", 0.4842, 0.8244, 0.0298], ["Y", 0.4221, 0.489, 0.6734], ["O", 0.5566, 0.5949, 0.7681], ["Ga", 0.1085, 0.539, 0.5763], ["O", 0.0331, 0.923, 0.0643], ["Y", 0.6095, 0.2812, 0.8281], ["O", 0.8798, 0.1941, 0.5752], ["Y", 0.2317, 0.1259, 0.3627], ["Ga", 0.2703, 0.3561, 0.5079], ["Y", 0.8735, 0.1945, 0.9411], ["N", 0.8916, 0.3341, 0.0818], ["Y", 0.6466, 0.1033, 0.088], ["N", 0.4116, 0.3167, 0.4374], ["N", 0.2756, 0.1038, 0.5424], ["Y", 0.0181, 0.0678, 0.1672], ["O", 0.9408, 0.5679, 0.9556], ["O", 0.6793, 0.1471, 0.6942], ["Y", 0.3375, 0.9155, 0.5232], ["O", 0.6934, 0.1404, 0.9157], ["N", 0.9415, 0.9873, 0.8445], ["Y", 0.1161, 0.7356, 0.3765], ["N", 0.9089, 0.3457, 0.368], ["O", 0.6606, 0.3902, 0.4231], ["Y", 0.1515, 0.5847, 0.8742], ["N", 0.5263, 0.8629, 0.4462], ["O", 0.6394, 0.7197, 0.2559], ["O", 0.4795, 0.0035, 0.6289], ["O", 0.1635, 0.6067, 0.0598], ["O", 0.3348, 0.8724, 0.116], ["Ga", 0.8243, 0.4388, 0.9843], ["Y", 0.1674, 0.7993, 0.0713], ["N", 0.7886, 0.8084, 0.0335], ["Y", 0.3499, 0.0692, 0.1005], ["Ga", 0.8281, 0.8118, 0.4479], ["Ga", 0.2441, 0.5321, 0.177], ["N", 0.6372, 0.9614, 0.2164], ["Ga", 0.9654, 0.2211, 0.4476], ["Ga", 0.0526, 0.4238, 0.3636], ["Y", 0.9116, 0.4913, 0.7458], ["O", 0.5092, 0.642, 0.0381], ["O", 0.265, 0.6246, 0.2973], ["O", 0.8281, 0.6812, 0.7848], ["N", 0.9752, 0.0864, 0.3614], ["Ga", 0.5111, 0.9506, 0.3122], ["O", 0.3172, 0.5108, 0.8279], ["O", 0.2932, 0.256, 0.9561], ["Ga", 0.0286, 0.9678, 0.4553], ["Ga", 0.8894, 0.9279, 0.9896], ["O", 0.6754, 0.8974, 0.6971], ["O", 0.104, 0.3933, 0.8833], ["O", 0.7196, 0.2135, 0.2432], ["O", 0.1375, 0.3, 0.4301], ["Ga", 0.4629, 0.362, 0.1112], ["Ga", 0.5645, 0.5503, 0.9202], ["O", 0.5356, 0.4231, 0.2377], ["Ga", 0.5912, 0.717, 0.415], ["Ga", 0.281, 0.8784, 0.8401], ["N", 0.2649, 0.5131, 0.5456], ["N", 0.2472, 0.0123, 0.928], ["N", 0.734, 0.6941, 0.494], ["O", 0.1013, 0.4452, 0.2123], ["Y", 0.9791, 0.5771, 0.1461], ["O", 0.4486, 0.1628, 0.798], ["Y", 0.819, 0.5203, 0.4361], ["O", 0.4901, 0.2087, 0.1339], ["Ga", 0.1659, 0.0673, 0.6464], ["Ga", 0.8096, 0.6773, 0.9426], ["N", 0.3121, 0.4158, 0.0995], ["Y", 0.4369, 0.1883, 0.6048], ["Y", 0.8342, 0.0384, 0.6738], ["O", 0.1695, 0.9373, 0.3881], ["O", 0.5113, 0.0083, 0.0], ["Ga", 0.3337, 0.6174, 0.4431], ["O", 0.0543, 0.4035, 0.6519], ["Ga", 0.8271, 0.3362, 0.23], ["Ga", 0.7348, 0.8338, 0.1887], ["O", 0.2231, 0.912, 0.6881], ["Ga", 0.09, 0.0512, 0.8922], ["N", 0.0231, 0.5637, 0.4394], ["Ga", 0.5131, 0.4438, 0.4052], ["O", 0.2658, 0.7485, 0.4938], ["O", 0.0443, 0.1602, 0.0006], ["N", 0.4012, 0.0614, 0.3043], ["O", 0.6206, 0.118, 0.4591], ["Y", 0.6358, 0.564, 0.1642], ["O", 0.0477, 0.7293, 0.2082], ["O", 0.2968, 0.3229, 0.6699], ["Y", 0.7165, 0.2921, 0.5704], ["O", 0.1874, 0.1543, 0.1773], ["O", 0.843, 0.0608, 0.0845], ["O", 0.7768, 0.9564, 0.5086], ["N", 0.7148, 0.553, 0.9862], ["Y", 0.6808, 0.7086, 0.6825], ["O", 0.0586, 0.6271, 0.7035], ["N", 0.4918, 0.5929, 0.4569], ["Ga", 0.3498, 0.4062, 0.938], ["O", 0.8406, 0.8708, 0.3008], ["O", 0.8091, 0.3547, 0.8459], ["Ga", 0.2984, 0.145, 0.8477], ["O", 0.7989, 0.4608, 0.6111], ["O", 0.5498, 0.3483, 0.6634], ["O", 0.9806, 0.8172, 0.4899], ["Y", 0.5329, 0.218, 0.3219], ["O", 0.8091, 0.5132, 0.2345], ["Y", 0.7728, 0.0521, 0.3421], ["Y", 0.5538, 0.0026, 0.8077], ["O", 0.4366, 0.8502, 0.8483]]}, "structure_after_r2scan": {"lattice_angstrom": [[11.551, -0.268, 0.108], [-0.268, 11.809, 0.018], [0.108, 0.018, 11.833]], "sites_fractional": [["N", 0.1503, 0.7735, 0.8772], ["Ga", 0.6078, 0.9677, 0.5433], ["N", 0.5163, 0.3979, 0.95], ["N", 0.146, 0.1595, 0.7777], ["Ga", 0.1499, 0.3187, 0.753], ["O", 0.017, 0.9934, 0.614], ["Y", 0.0393, 0.8112, 0.7308], ["Y", 0.1444, 0.3086, 0.0683], ["Y", 0.4788, 0.8236, 0.0247], ["Y", 0.4289, 0.4882, 0.6707], ["O", 0.5663, 0.5971, 0.7669], ["Ga", 0.1109, 0.5359, 0.5787], ["O", 0.0264, 0.9204, 0.0641], ["Y", 0.614, 0.2828, 0.8247], ["O", 0.8833, 0.1948, 0.576], ["Y", 0.2336, 0.127, 0.3642], ["Ga", 0.2694, 0.3519, 0.5124], ["Y", 0.8789, 0.1989, 0.9425], ["N", 0.8936, 0.3407, 0.0811], ["Y", 0.646, 0.1034, 0.0869], ["N", 0.4083, 0.3115, 0.436], ["N", 0.2705, 0.1058, 0.544], ["Y", 0.0158, 0.0614, 0.1701], ["O", 0.9487, 0.571, 0.9499], ["O", 0.6754, 0.149, 0.692], ["Y", 0.3302, 0.9155, 0.5225], ["O", 0.6962, 0.1447, 0.9144], ["N", 0.9345, 0.9915, 0.8475], ["Y", 0.116, 0.7343, 0.3759], ["N", 0.9052, 0.3427, 0.3696], ["O", 0.659, 0.3899, 0.421], ["Y", 0.1552, 0.5833, 0.8731], ["N", 0.5224, 0.861, 0.4456], ["O", 0.6405, 0.7159, 0.2604], ["O", 0.4756, 0.0038, 0.6272], ["O", 0.1703, 0.606, 0.0583], ["O", 0.3298, 0.8707, 0.1159], ["Ga", 0.8271, 0.4406, 0.9821], ["Y", 0.1594, 0.7986, 0.0695], ["N", 0.7796, 0.8076, 0.0325], ["Y", 0.349, 0.0664, 0.1003], ["Ga", 0.8247, 0.8173, 0.4425], ["Ga", 0.2508, 0.5354, 0.1751], ["N", 0.6332, 0.9586, 0.2132], ["Ga", 0.9714, 0.2216, 0.4474], ["Ga", 0.0525, 0.4256, 0.3664], ["Y", 0.9081, 0.4957, 0.7415], ["O", 0.5148, 0.6449, 0.0343], ["O", 0.2692, 0.6261, 0.2965], ["O", 0.8435, 0.7007, 0.7833], ["N", 0.9812, 0.0864, 0.3636], ["Ga", 0.5055, 0.9472, 0.3111], ["O", 0.3245, 0.5133, 0.8271], ["O", 0.2986, 0.253, 0.9622], ["Ga", 0.0282, 0.9674, 0.4575], ["Ga", 0.8811, 0.9311, 0.9903], ["O", 0.6742, 0.9021, 0.6984], ["O", 0.1178, 0.3884, 0.8931], ["O", 0.719, 0.2116, 0.2415], ["O", 0.1325, 0.2997, 0.4342], ["Ga", 0.4651, 0.3602, 0.1071], ["Ga", 0.5685, 0.5517, 0.9186], ["O", 0.5376, 0.423, 0.2348], ["Ga", 0.5889, 0.7169, 0.4176], ["Ga", 0.273, 0.8798, 0.8383], ["N", 0.2665, 0.5079, 0.5469], ["N", 0.2436, 0.0107, 0.929], ["N", 0.7326, 0.6958, 0.4952], ["O", 0.1052, 0.4436, 0.2157], ["Y", 0.9843, 0.5657, 0.1415], ["O", 0.4479, 0.1619, 0.7966], ["Y", 0.8163, 0.5236, 0.4344], ["O", 0.4916, 0.2092, 0.1321], ["Ga", 0.1615, 0.065, 0.6519], ["Ga", 0.8177, 0.6814, 0.942], ["N", 0.3172, 0.4203, 0.0981], ["Y", 0.4369, 0.1885, 0.6061], ["Y", 0.8332, 0.0409, 0.6754], ["O", 0.1712, 0.9356, 0.3911], ["O", 0.51, 0.0069, 0.9977], ["Ga", 0.3323, 0.6154, 0.443], ["O", 0.0536, 0.4033, 0.6655], ["Ga", 0.8277, 0.3387, 0.2303], ["Ga", 0.7308, 0.8353, 0.1885], ["O", 0.2157, 0.9119, 0.6895], ["Ga", 0.086, 0.049, 0.897], ["N", 0.0253, 0.5611, 0.4448], ["Ga", 0.5113, 0.4425, 0.4022], ["O", 0.2642, 0.7441, 0.4939], ["O", 0.0459, 0.1578, 0.0071], ["N", 0.4018, 0.0604, 0.3039], ["O", 0.6232, 0.1207, 0.4565], ["Y", 0.6381, 0.5676, 0.1605], ["O", 0.0444, 0.721, 0.2091], ["O", 0.2986, 0.3223, 0.6726], ["Y", 0.7202, 0.2886, 0.5628], ["O", 0.1899, 0.1509, 0.1799], ["O", 0.84, 0.0619, 0.0862], ["O", 0.7745, 0.9593, 0.5055], ["N", 0.7208, 0.5536, 0.9815], ["Y", 0.6883, 0.7179, 0.6836], ["O", 0.0621, 0.6258, 0.7021], ["N", 0.4907, 0.5884, 0.4588], ["Ga", 0.35, 0.4074, 0.9364], ["O", 0.8411, 0.8783, 0.2964], ["O", 0.8139, 0.3563, 0.8457], ["Ga", 0.2964, 0.1462, 0.8514], ["O", 0.7998, 0.4606, 0.6071], ["O", 0.5533, 0.3482, 0.6615], ["O", 0.9773, 0.8153, 0.4849], ["Y", 0.5343, 0.2189, 0.32], ["O", 0.8094, 0.512, 0.2337], ["Y", 0.7722, 0.0546, 0.3397], ["Y", 0.5507, 0.0062, 0.8052], ["O", 0.4298, 0.8499, 0.847]]}, "run_times": ["r²SCAN and HSE06 on the channel's crystal in our DFT code (8 atoms): 8 s on 16 vCPUs (Intel Xeon).", "melt, quench and vibrations of the glass with PET-MAD, 6 runs (115 atoms): 844 to 1,939 s each on 4 vCPUs (AMD EPYC, Intel Xeon).", "r²SCAN relaxation of the glass in our DFT code, 6 runs (115 atoms): 233 to 443 s each on 16 vCPUs (Intel Xeon).", "levels of the glass in our DFT code, once with HSE06 and twice with dielectric-dependent PBE0, 6 runs (115 atoms): 599 to 1,135 s each on 16 vCPUs (Intel Xeon).", "melt and quench of the insulator on the channel with PET-MAD, 10 runs (289 atoms): 1,073 to 1,561 s each on 16 vCPUs (AMD EPYC).", "r²SCAN relaxation of the stack in our DFT code, 10 runs (385 atoms): 336 to 670 s each on 16 vCPUs (Intel Xeon)."]}